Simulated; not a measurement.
{"formula": "ZnSiO3", "space_group": "C2/c", "property": "point defect", "of": {"defect": "Al on Zn's site", "site": ["Zn", "4e", 0, 0.109, 0.25]}, "method": {"name": "r²SCAN supercell at one k-point, searched from several starting structures in PBEsol, corrected for its size, and set against HSE06's band edges", "program": "VASP 6.6.1, with our DFT code for the band edges and the permittivity, and pydefect 0.10.1 for the correction", "known_error": "Twenty donors' levels were 0.15 eV from measured ones on average, but the seven deeper than 0.1 eV were 0.4 off and the worst 1.4; formation energies were 0.5 eV off for Schottky and Frenkel pairs, nearly all in halides, and a like calculation of neutral oxygen vacancies was 0.8 eV off."}, "notes": ["Charges from +1 to −1 were calculated, in a supercell of 80 atoms whose images lie 9.8 Å apart. There, at one mean-value k-point, away from Γ, VASP relaxed nine defect structures with PBEsol, and then, with r²SCAN, the best at each charge that the defect held. A relaxation stops, often at its first step in the second functional, once it is predicted to gain under 4 meV more in the first or 8 meV in the second, and that gain is counted. One that runs out of steps may have up to 50 meV left. The size correction (after Kumagai and Oba) uses a static permittivity of 6.1 to 9.9 by axis. Of two sites it is on the one that is lowest at a charge of +1, by 0.17 eV in PBEsol. Its other charges were started only there, and on another site its levels may differ.", "Only the nearest neighbours are listed, so longer bonds may be left out.", "The remaining notes are on the crystal's structure and ground state.", "The measured crystal that matches it was made under high pressure, and may be only metastable at normal pressure.", "The gap in r²SCAN is typically 20 to 30% too narrow, by our tests."], "caution": "Some of these results are doubtful; see the notes after them.", "values": {"stable_charges": null, "transition_levels": null, "formation_energy_with_fermi_level_at_valence_band_top_eV": null, "formation_energy_with_fermi_level_in_mid_gap_eV": null}, "structure": {"cell": {"a": 9.8, "b": 9.204, "c": 5.294, "beta": 111.72}, "sites": [["Zn", "4e", 0, 0.109, 0.25], ["Zn", "4e", 0, 0.766, 0.25], ["Si", "8f", 0.1976, 0.4154, 0.2334], ["O", "8f", 0.1207, 0.2606, 0.1253], ["O", "8f", 0.1231, 0.0865, 0.644], ["O", "8f", 0.1448, 0.4735, 0.4737]], "relaxed_in": "r²SCAN", "starting_structure": "a measured one from the Crystallography Open Database"}, "ground_state": {"method": "r²SCAN", "program": "our DFT code", "energy_above_hull_meV_per_atom": 28, "magnetic_order": "none"}, "notes_on_the_results": {"notes": ["The band edges are HSE06's, by our DFT code, 5.5 eV apart. Aligned by the mean electrostatic potential, HSE06's valence-band top lies 0.98 eV below r²SCAN's, and its conduction-band bottom 0.37 eV above r²SCAN's, whose gap is 4.19 eV with the supercell's settings. Unless it is said below, a deep level stays put while those edges move, so its depth changes by that edge's shift.", "The defect's levels aren't settled, since at a charge of −1 the whole cell rearranged. Started from the same rearrangement, the perfect supercell gains nothing that matters in PBEsol, so the rearrangement is the defect's own, and reaches too far for this cell.", "The study goes on without counting those runs of the defect, so none of the numbers below is settled. That leaves no calculated state at a charge of −1, though one there may be stable. It may lie far lower, so any formation energy below may be far too high, and any charge beyond those that were calculated is a guess. As the Fermi level rises through the gap, the defect's charge goes from +1 to 0. (+1/0) lies 5.11 eV above the valence-band top and 0.44 eV below the conduction-band bottom: its electron traps itself on a single Zn (one with 4 O neighbours). That comes from the closed shell's own orbital, counted from the band edge, which avoids the self-interaction that spreads such a carrier. This level moves with that edge, so HSE06's shift is no part of its depth.", "At a charge of +1, it has 6 O at 1.86 to 2.10 Å, where Zn had 6 O at 2.00 to 2.35 Å. At a charge of 0 the defect has the trapped electron. 51% of its orbital is on one Zn, with 21% in all on two O nearby. The Zn's 4 bonds to O, of 1.90 to 2.12 Å, lengthen by between 0.19 and 0.26 Å. The Zn moves 0.25 Å relative to those neighbours.", "Formation energy, not settled: −0.45 eV with the Fermi level in mid-gap (−3.23 eV at the valence-band top and 1.88 eV at the conduction-band bottom), under the conditions of growth that favour the defect most, with chemical potentials, counted from the elements at 0 K, of −3.36 eV for Al and 0.00 eV for Zn, in equilibrium with elemental Zn, solid SiO₂ from the Materials Project and solid ZnAl₂O₄ from the Materials Project. Where the energy is below zero, the defect would form until it had moved the Fermi level. These energies put the crystal 28 meV per atom above its competing phases of other formulas, which is within the functional's error, so it is taken as level with them, which narrows the chemical potentials' range or fixes them.", "At a charge of 0 the defect can capture a hole from the valence-band top, which frees 5.11 eV. Its luminescence isn't settled, since its levels aren't, so these numbers are only for information. The atoms then move, by 2.7 amu^½ Å in mass-weighted distance, and give 1.40 eV to phonons, so the emission peaks at 3.71 eV. Of that relaxation, 0.34 eV is the correction for the cell's size, mostly for the ions' polarisation beyond it. The motion and its forces are only those within the cell. By the forces that set off that motion, the phonons' mean energy is 57 meV, and so the Huang–Rhys factor is 25. That makes the band 0.66 eV wide at half its height in the cold, and 0.74 eV at 300 K. The two states' parabolas cross 2.4 eV up, which is the classical barrier to capture without light. Any error in HSE06's gap passes into these energies.", "At a charge of −1 at least one starting structure didn't settle, or rearranged the whole cell, and is left out. At a charge of −1 the extra electrons spread widely from each of the search's usual starting structures that settled in PBEsol, whose conduction band lies too low. So four distorted starting structures were relaxed again at a k-point where that band lies 0.89 eV higher. The lowest structure that kept those electrons localised is the best at that charge back at the usual k-point, but its distortion reaches too far for this cell. A DX centre isn't ruled out.", "These further numbers aren't settled. A state at a charge of −1 isn't counted, since the whole cell rearranged. If it is counted, then by r²SCAN's own states, at +1 and −1, without the trapped one, the uncounted state at a charge of −1 misses being stable by 0.08 eV."]}, "run_times": {"this_property": ["Our DFT code, r²SCAN single point (20 atoms, 45 k-points): 14 s on 4 vCPUs (Intel Xeon Platinum 8259CL).", "Our DFT code, HSE06 single point with band energies (20 atoms, 24 k-points, bands at 1 k-point): 40 s on 16 vCPUs (AMD EPYC).", "Our DFT code, r²SCAN single point with band energies (20 atoms, 90 k-points, bands at 4 k-points): 15 s on 4 vCPUs (AMD EPYC).", "Our DFT code, r²SCAN DFPT Γ-point phonons, permittivity and Born charges with their ground state (20 atoms, 45 k-points, further k-points of its own for the field's response): 4 s on one H100 GPU.", "pydefect, finite-size charge corrections, 16 runs: 2 to 3 s each on 4 vCPUs (AMD EPYC), summing to 38 s.", "Its runs, timed or not, include those on the perfect crystal, and any on an element, but not those behind its hull of competing phases."]}}